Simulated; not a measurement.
{"formula": "Hf2N2Se", "space_group": "Immm", "property": "band gap under pressure", "method": {"name": "r²SCAN, from cells of slightly less and more volume with the shape and atoms relaxed, at 0 K", "program": "dft", "known_error": "In our tests of r²SCAN on nine mostly stiff crystals without moments, the gap's dE/d ln V was on average 1.0 eV from the measured one and its dE/dP 7 meV per GPa, though a soft crystal's error per GPa can be many times that."}, "notes": ["The slopes leave out spin–orbit coupling, which can change them.", "The remaining notes are on the crystal's structure and ground state.", "The gap in r²SCAN is typically 20 to 30% too narrow, by our tests."], "caution": "Some of these results are doubtful; see the notes after them.", "values": {"gap_slope_with_pressure_meV_per_GPa": null, "gap_slope_with_log_volume_eV": null, "least_direct_gap_slope_with_log_volume_eV": null, "hydrostatic_bulk_modulus_GPa": 133}, "structure": {"cell": {"a": 3.573, "b": 4.117, "c": 11.883}, "sites": [["Hf", "4i", 0, 0, 0.1776], ["N", "4j", 0.5, 0, 0.2749], ["Se", "2b", 0, 0.5, 0.5]], "relaxed_in": "r²SCAN", "starting_structure": "a calculated one from the Alexandria database"}, "ground_state": {"method": "r²SCAN", "program": "dft", "energy_above_hull_meV_per_atom": 34, "band_gap_eV": 2.38, "band_gap_with_spin_orbit_eV": 2.34, "magnetic_order": "none"}, "notes_on_the_results": {"notes": ["With 2% less and more volume (steps of 0.02 in ln V), and the shape and atoms relaxed, the pressure changes by +2.78 and −2.55 GPa, which is a bulk modulus of 133 GPa. Each 1% of volume changes a by 0.28%, b by 0.26% and c by 0.46%.", "The r²SCAN gap changes by +20 meV when squeezed and by −51 meV when stretched. Those make no single slope. The squeezed side alone gives a dE/d ln V of −1.00 eV and the stretched side −2.54, and neither counts as a result.", "The least direct gap changes by +20 meV when squeezed and by −51 meV when stretched. Those make no single slope. The squeezed side alone gives a dE/d ln V of −1.00 eV and the stretched side −2.54, and neither counts as a result.", "The remaining notes are on the crystal's structure and ground state.", "The crystal lies 34 meV per atom above another structure of this formula, one built by analogy with a form of Zr₂N₂Se, in space group P6_3/mmc."]}, "run_times": {"this_property": ["r²SCAN relaxation in a fixed cell, 6 runs (5 atoms, 480 k-points): from 18 s (1 step) to 48 s (4 steps) on 4 vCPUs (Intel Xeon), summing to 3.3 min.", "r²SCAN single point with band energies, 3 runs (5 atoms, 144 k-points, bands at 62 k-points): 9 to 11 s each on 4 vCPUs (Intel Xeon), summing to 29 s.", "Together these used 15 vCPU-minutes."]}}